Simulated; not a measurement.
{"formula": "NbPdPt2", "space_group": "Pmmn", "property": "electric field gradients and quadrupole couplings", "method": {"name": "r²SCAN", "program": "our DFT code", "known_error": "These runs use's own PAW data, which differ from the ground state's."}, "notes": ["The gradients are for atoms at rest. Vzz is the tensor's principal value of largest size. A coupling is the size of eQVzz/h, for the isotope's tabulated quadrupole moment Q (Stone, IAEA, INDC(NDS)-0833, 2021).", "Spin–orbit coupling is left out, which can move the gradients at and beside Pt. In our tests it moved some heavy elements' by next to nothing, and Bi's in Bi₂Se₃ by over half.", "We haven't compared a gradient at Pt with measurement, so the known error doesn't cover it."], "caution": "Some of these results are doubtful; see the notes after them.", "structure": {"origin_choice": 2, "cell": {"a": 4.575, "b": 5.555, "c": 4.877}, "sites": [["Nb", "2a", 0.25, 0.25, 0.1623], ["Pd", "2b", 0.25, 0.75, 0.167], ["Pt", "4e", 0.25, 0.0005, 0.6719]], "relaxed_in": "r²SCAN", "starting_structure": "a guess, made by putting other elements into another crystal's structure, and relaxing or resizing it with learned potentials"}, "values": {"sites": {"Nb": {"Vzz_1e21_V_per_m2": 4.63, "asymmetry": 0.22, "isotope": "93Nb", "quadrupole_coupling_size_MHz": 35.8, "highest_NQR_line_MHz": 5.95}, "Pd": {"Vzz_1e21_V_per_m2": 7.76, "asymmetry": 0.33, "isotope": "105Pd", "quadrupole_coupling_size_MHz": 124, "highest_NQR_line_MHz": 36.4}, "Pt": {"Vzz_1e21_V_per_m2": -3.52, "asymmetry": 0.17, "Vzz_axis": "at 87° to its shortest bond (to Nb)"}}}, "ground_state": {"method": "r²SCAN", "program": "our DFT code", "energy_above_hull_meV_per_atom": 0, "magnetic_order": "none"}, "notes_on_the_results": {"notes": ["By Löwdin's projections in our DFT code, Pt's d orbitals hold 8.91 electrons, and dxy + dx²−y² − (dxz + dyz)/2 − dz² is +0.02, with z along the axis of Vzz. These counts move charge from anions to cations, so they compare only between sites with like neighbours, and to about 0.03 electron. A positive imbalance makes Vzz more positive, but uneven p orbitals, which aren't counted, often outweigh it.", "The gradient at Pd and Pt is what is left of large parts that cancel. In our repeats of gradients over 0.3 × 10²¹ V/m² that passed our other checks, our DFT code's and VASP's sizes differed by over a quarter at 3 of 36 sites of Pd.", "At Nb and Pd, a coarser mesh of k-points may change the gradient by up to a quarter, or by 0.04 × 10²¹ V/m² where it is small."]}, "run_times": {"this_property": ["Our DFT code, r²SCAN single point with electric field gradients (8 atoms, 3,120 k-points): 1.7 min on 4 vCPUs (Intel Xeon).", "Our DFT code, r²SCAN single point with electric field gradients on a coarser k-mesh as a check (8 atoms, 1,440 k-points): 80 s on 4 vCPUs (Intel Xeon).", "Our DFT code, r²SCAN single point (8 atoms, 756 k-points): 36 s on 4 vCPUs (AMD EPYC).", "Together these used 14 vCPU-minutes."]}}